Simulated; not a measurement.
{"formula": "EuAl2", "space_group": "Fd-3m", "property": "altermagnetism and spin splitting", "method": {"name": "r²SCAN", "program": "dft", "known_error": "Its classing of a given order agreed with a second analysis for all 137 antiferromagnets in our tests, so it is as sure as the calculated order and structure."}, "notes": ["These values belong to the calculated collinear order, which may well not be the real one, and another order would have others.", "In the calculated order, spins are opposed in half of the Eu–Eu pairs at 3.48 Å. The real crystal's pattern can be another.", "The remaining notes are on the crystal's structure and ground state.", "r²SCAN puts Eu's filled 4f levels too high, which narrows the gap of a compound of divalent Eu or closes it, and its volume can be 5% too small.", "r²SCAN can choose the wrong magnetic order in a metal."], "caution": "The crystal's structure or ground state is in some doubt; see the notes after the results.", "values": {"is_altermagnet": false, "largest_spin_moment_within_a_sphere_μB": 6.86}, "structure": {"origin_choice": 2, "cell": {"a": 8.042}, "sites": [["Eu", "8a", 0.125, 0.125, 0.125], ["Al", "16d", 0.5, 0.5, 0.5]], "relaxed_in": "r²SCAN", "starting_structure": "a calculated one from the Materials Project"}, "ground_state": {"method": "r²SCAN", "program": "dft", "energy_above_hull_meV_per_atom": 0, "magnetic_order": "antiferromagnetic"}, "notes_on_the_results": {"notes": ["It isn't an altermagnet, since a translation takes one spin's atoms to the other's, which makes the two spins' bands the same at every k-point. None of the orders that were searched is one.", "The remaining notes are on the crystal's structure and ground state.", "Learned potentials relaxed some other structures of this formula and put them higher, and DFT didn't calculate them, so one may still be lower."]}}